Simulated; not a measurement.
{"formula": "Cu2HgGeTe3S", "space_group": "Cm", "property": "surface energy and work function", "of": {"face": "(1 1 0)", "terminations": ["half a plane of Hg, with Te at 0.64 Å beneath it as cut", "half a plane of Hg, with Te at 0.74 Å beneath it as cut"]}, "method": {"name": "r²SCAN+rVV10 on a slab", "program": "dft", "known_error": "In our r²SCAN tests, work functions were 0.2 eV too low on average and up to 0.7 (37 faces of 16 crystals), and five elements' mean surface energies within 21% of measurement; compounds' are untested."}, "notes": ["The surface stress is rough: in our test on one face of a metal, it went from 0.8 to 1.9 N/m with the mesh and the thickness.", "The cut leaves half of one plane on each side, and a face that ends in a whole plane can have very different values.", "The cut breaks 5.2 Cu–Te (2.55 to 2.60 Å), 3.9 Hg–Te (2.79 to 2.83 Å) and 1.3 Hg–S (2.66 Å) bonds per nm², for the two new faces together.", "The slab's two sides differ, so its energy and stress are their means, and any pair of numbers is in the order of the terminations.", "The slab is bare and stoichiometric. A learned potential (PET-OMat) chose its cut and starting positions, from which r²SCAN+rVV10 relaxed it, with its middle held. A reconstruction may have been missed, and no other thickness was tried.", "The values leave out spin–orbit coupling.", "The remaining notes are on the crystal's structure and ground state.", "r²SCAN+rVV10 puts Cu's and Ag's filled d levels too high, so such a compound's gap is typically 0.6 to 1.1 eV too narrow, and can close."], "caution": "Some of these results are doubtful; see the notes after them.", "structure": {"cell": {"a": 8.453, "b": 8.495, "c": 7.092, "beta": 125.67}, "sites": [["Cu", "4b", 0, 0.2237, 0], ["Hg", "2a", 0.4859, 0, 0.4676], ["Ge", "2a", 0.0084, 0, 0.462], ["Te", "2a", 0.6251, 0, 0.1884], ["Te", "4b", 0.1319, 0.2347, 0.7537], ["S", "2a", 0.0987, 0, 0.2137]], "relaxed_in": "r²SCAN+rVV10", "starting_structure": "a calculated one from the Open Quantum Materials Database", "slab": {"atoms": 48, "thickness_A": 16.0, "surface_cell": {"a": 7.09, "b": 11.14, "gamma": 101.2}}}, "values": {"mean_surface_energy_J_per_m2": 0.48, "work_function_eV": null, "mean_tensile_surface_stress_averaged_over_directions_N_per_m": 0.2, "outer_atoms_move_out_from_slab_middle_A": [{"Hg": -1.07}, {"Hg": -1.25}]}, "ground_state": {"method": "r²SCAN+rVV10", "program": "dft", "energy_above_hull_meV_per_atom": 36, "magnetic_order": "none"}, "notes_on_the_results": {"notes": ["The crystal has next to no gap, but the slab has one of 0.33 eV, and its Fermi level is taken at the middle of that. So its levels are unreliable, and aren't given as values.", "Relaxing moves Hg atoms by up to 1.3 Å, so the values are of a face that has rearranged, and may no longer end as it was cut.", "Another cut of this face gives 0.54 J/m², as the mean of its two sides."]}, "run_times": {"this_property": ["The learned potential PET-OMat, first guess at the structure, which DFT may not use (8 atoms): 10 s on 4 vCPUs (AMD EPYC).", "The learned potential PET-OMat, screening and relaxations of candidate slabs, 3 runs (at most 112 atoms): from 66 s (1 face) to 5.6 min (13 faces) on 16 vCPUs, summing to 8.3 min.", "r²SCAN+rVV10 relaxation in a fixed cell, 5 runs (cell with vacuum): from 66 s (24 atoms, 30 k-points, 6 steps) to 5.1 min (48 atoms, 24 k-points, 9 steps) on 16 vCPUs (AMD EPYC), summing to 13 min.", "r²SCAN+rVV10 single point, 10 runs: from 34 s (8 atoms, 1,200 k-points) to 3.1 min (48 atoms, 40 k-points, cell with vacuum) on 16 vCPUs (AMD EPYC), summing to 15 min.", "r²SCAN+rVV10 single point with band energies, 2 runs (cell with vacuum): 2.1 min (24 atoms, 100 k-points, bands at 38 k-points) and 4.7 min (48 atoms, 40 k-points, bands at 17 k-points) on 16 vCPUs (AMD EPYC).", "Together these used 12 vCPU-hours.", "These runs were for 5 cuts of its faces together."]}}